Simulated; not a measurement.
{"formula": "BiMg2SbO6", "space_group": "R3", "property": "elastic stiffness", "method": {"name": "r²SCAN, from the stresses under strains of about 1% with the atoms relaxed, at 0 K", "program": "dft", "known_error": "In our tests of r²SCAN on semiconductors and insulators without moments, the bulk modulus was typically 6% from the measured one (167 crystals), and the shear modulus 4%, mostly too high (57)."}, "notes": ["The constants are the independent ones, in Voigt's notation, with x along a and y in the plane of a and b.", "The first three moduli are a polycrystal's, as Hill's means of Reuss's and Voigt's bounds, and they give the sound speeds and the Debye temperature. The hydrostatic bulk modulus is a single crystal's, in the limit of zero pressure. The minimum conductivity is Cahill's estimate of what vibrations alone would carry in the same solid fully disordered, at high temperature, and isn't the crystal's.", "An elastically stable crystal can still have unstable vibrations.", "The values leave out spin–orbit coupling.", "The remaining notes are on the crystal's structure and ground state.", "With spin–orbit coupling a gap in r²SCAN is usually too narrow, so it needn't be nearer the real one than the gap without."], "structure": {"cell": {"a": 5.369, "c": 14.557}, "sites": [["Bi", "3a", 0, 0, 0], ["Mg", "3a", 0, 0, 0.2142], ["Mg", "3a", 0, 0, 0.7261], ["Sb", "3a", 0, 0, 0.5196], ["O", "9b", 0.0004, 0.344, 0.7901], ["O", "9b", 0.0754, 0.7097, 0.2788]], "relaxed_in": "r²SCAN", "starting_structure": "a calculated one from the Alexandria database"}, "values": {"bulk_modulus_GPa": 135, "shear_modulus_GPa": 68.6, "young_modulus_GPa": 176, "poisson_ratio": 0.28, "elastically_stable": true, "elastic_constants_GPa": {"C11": 251, "C12": 107, "C13": 81.0, "C33": 192, "C44": 68.7, "C14": 5.5, "C15": 15.5}, "density_g_per_cm3": 6.52, "hydrostatic_bulk_modulus_GPa": 133, "bulk_modulus_bounds_GPa": [133, 137], "shear_modulus_bounds_GPa": [66.8, 70.3], "universal_anisotropy_index": 0.29, "bulk_over_shear_modulus": 1.97, "young_moduli_along_x_y_z_GPa": [186, 186, 156], "linear_compressibilities_along_x_y_z_per_TPa": [2.0, 2.0, 3.52], "longitudinal_sound_speed_km_per_s": 5.9, "transverse_sound_speed_km_per_s": 3.24, "mean_sound_speed_km_per_s": 3.62, "debye_temperature_K": 469, "minimum_lattice_thermal_conductivity_W_per_m_K": 1.3}, "ground_state": {"method": "r²SCAN", "program": "dft", "energy_above_hull_meV_per_atom": 48, "magnetic_order": "none"}, "notes_on_the_results": {"notes": ["The remaining notes are on the crystal's structure and ground state.", "Without spin–orbit coupling, a wide gap in r²SCAN of an oxide of Bi is typically within about 10% of the measured edge of absorption."]}, "run_times": {"this_property": ["r²SCAN relaxation in a fixed cell for the elastic constants, 5 runs (10 atoms, 196 k-points): from 7 s (3 steps) to 22 s (5 steps) on 16 vCPUs (AMD EPYC), summing to 82 s."]}}